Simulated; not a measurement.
{"formula": "Sr2Bi2O2S3", "space_group": "C2/m", "property": "point defect", "of": {"defect": "interstitial H"}, "method": {"name": "r²SCAN supercell at one k-point, searched from several starting structures in PBEsol, corrected for its size, and set against HSE06's band edges", "program": "VASP 6.6.1, with our DFT code for the band edges and the permittivity, and pydefect 0.10.1 for the correction", "known_error": "Hydrogen's levels were 0.07 eV from measured ones on average in eight semiconductors; formation energies were 0.5 eV off for Schottky and Frenkel pairs, nearly all in halides, and a like calculation of neutral oxygen vacancies was 0.8 eV off."}, "notes": ["Charges from +1 to −1 were calculated, in a supercell of 54 atoms whose images lie 10.0 Å apart. There, at one mean-value k-point, away from Γ, VASP relaxed eleven defect structures with PBEsol, and then, with r²SCAN, the best at each charge that the defect held. A relaxation stops, often at its first step in the second functional, once it is predicted to gain under 4 meV more in the first or 8 meV in the second, and that gain is counted. One that runs out of steps may have up to 50 meV left. The size correction (after Kumagai and Oba) uses a static permittivity of 12 to 109 by axis.", "Only its likeliest places were calculated, so a lower one may have been missed. Only the nearest neighbours are listed, so longer bonds may be left out.", "The remaining notes are on the crystal's structure and ground state.", "Without spin–orbit coupling, the gap in r²SCAN of a compound of Pb, Bi or Po can be far wider than the real one, as it is in PbTe and Bi₂Te₃.", "With spin–orbit coupling a gap in r²SCAN is usually too narrow, so it needn't be nearer the real one than the gap without."], "values": {"host_band_gap_eV": 2.08, "stable_charges": [1, -1], "transition_levels": [{"charges": "+1/-1", "above_valence_band_eV": 1.69, "below_conduction_band_eV": 0.38}], "formation_energy_with_fermi_level_at_valence_band_top_eV": {"+1": -0.19, "0": 1.88, "-1": 3.2}, "formation_energy_with_fermi_level_in_mid_gap_eV": 0.85, "growth_for_these_energies": {"favours_the_defect": "most", "chemical_potentials_from_elements_at_0_K_eV": {"H": -0.71}, "in_equilibrium_with": ["H₂ gas at 1000 K and 1 bar"]}, "capture_of_a_carrier": {"charge_before": -1, "captures": "hole", "zero_phonon_line_eV": 1.32, "relaxation_energy_eV": 1.48, "mean_phonon_energy_meV": null, "huang_rhys_factor": null, "classical_barrier_to_nonradiative_capture_eV": null, "emission_peak_if_radiative_eV": null, "emission_width_at_300_K_eV": null}}, "structure": {"cell": {"a": 13.143, "b": 3.981, "c": 9.514, "beta": 124.19}, "sites": [["Sr", "4i", 0.0981, 0, 0.3913], ["Bi", "4i", 0.3079, 0, 0.8642], ["O", "4i", 0.313, 0, 0.6509], ["S", "2a", 0, 0, 0], ["S", "4i", 0.3705, 0, 0.2865]], "relaxed_in": "r²SCAN", "starting_structure": "a calculated one, made by putting other elements into a structure from the Materials Project or the Crystallography Open Database and relaxing it with the learned potential PET-OMat"}, "ground_state": {"method": "r²SCAN", "program": "our DFT code", "energy_above_hull_meV_per_atom": 0, "magnetic_order": "none"}, "notes_on_the_results": {"notes": ["Aligned by the mean electrostatic potential, HSE06's valence-band top lies 0.25 eV below r²SCAN's, and its conduction-band bottom 0.04 eV above r²SCAN's, whose gap is 1.78 eV with the supercell's settings. These values leave out spin–orbit coupling, which narrows the ground state's gap by 0.47 eV. Unless it is said below, a deep level stays put while those edges move, so its depth changes by that edge's shift.", "The level (+1/−1) takes more than one electron at once (negative U), and there the charge 0 lies 0.37 eV higher.", "At a charge of +1, it has 1 O at 0.98 Å. At a charge of −1, it has 3 Bi at 2.27 to 2.35 Å.", "At a charge of −1 the defect can capture a hole from the valence-band top, which frees 1.32 eV. The atoms then rearrange, by 9.3 amu^½ Å in mass-weighted distance, and give 1.48 eV to phonons, which is more than that, so it gives off no light. Of that relaxation, 0.17 eV is the correction for the cell's size, mostly for the ions' polarisation beyond it. The motion and its forces are only those within the cell. An atom moves by 1.5 Å or more, so that distance is too long if a like site lies nearer. By the forces that set off that motion, the phonons' mean energy is 11 meV, and so the Huang–Rhys factor is 132. The two states' parabolas cross 0.00 eV up, which is the classical barrier to capture without light. Any error in HSE06's gap passes into these energies. This capture is at the level (0/−1), 1.32 eV above the valence-band top and 0.76 eV below the conduction-band bottom. That isn't among the levels above, since the state at a charge of 0 misses being stable by 0.37 eV where it comes nearest. In that state, with one unpaired electron and 66% of the atoms' spin on six Bi, it has 1 O at 0.98 Å. One pair of parabolas doesn't describe so long a move, so the phonons' energy, the Huang–Rhys factor and the barrier can't be trusted. In our tests in GaN, this method's emission peaks were 0.15 to 0.9 eV too low.", "H₂ is taken as no richer than at 1000 K and 1 bar, and all else is at 0 K. Steam and hydrogen's other gaseous compounds are counted only as solids at 0 K, so in a crystal that hydrogen reduces easily the true formation energy is higher. With the Fermi level less than 0.19 eV above the valence-band top its energy is below zero, so it would form until it had pushed the Fermi level back."]}, "run_times": {"this_property": ["Our DFT code, r²SCAN single point (9 atoms, 48 k-points): 7 s on 4 vCPUs (AMD EPYC).", "Our DFT code, HSE06 single point with band energies (9 atoms, 54 k-points, bands at 4 k-points): 1.7 min on 16 vCPUs (Intel Xeon).", "Our DFT code, r²SCAN single point with band energies (9 atoms, 108 k-points, bands at 4 k-points): 9 s on 4 vCPUs (Intel Xeon 6975P-C).", "Our DFT code, r²SCAN DFPT Γ-point phonons, permittivity and Born charges with their ground state (9 atoms, 81 k-points, further k-points of its own for the field's response): 54 s on 16 vCPUs (AMD EPYC).", "Our DFT code, r²SCAN DFPT Γ-point phonons with their ground state (9 atoms, 300 k-points): 41 s on 16 vCPUs (AMD EPYC).", "pydefect, finite-size charge corrections, 12 runs: 2 to 3 s each on 4 vCPUs, summing to 25 s.", "Its runs, timed or not, include those on the perfect crystal, and any on an element, but not those behind its hull of competing phases."]}}